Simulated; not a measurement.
{"material": "amorphous Ga₀.₆Al₀.₄O₁.₅ on monolayer MoTe₂", "family": "amorphous insulators on monolayer channels", "design": {"channel": "MoTe2", "host": "Ga", "guest": "Al", "share": 0.4, "nitrogen": 0}, "what": "one cell of amorphous Ga₀.₆Al₀.₄O₁.₅", "formula": "Al20Ga30O75", "method": "Quenched from the melt with the learned potential PET-MAD, which also gave the vibrations, and relaxed with its cell in r²SCAN (our DFT code). The gap with vibrations is from one snapshot, so its difference from the gap at rest is noisy. A gap is at Γ. It passes over one filled level for every 20 anions, and up to as many empty ones that are spread over fewer than ten atoms. The optical permittivity is from r²SCAN in VASP.", "check_against_measurements": {"summary": "This method failed its check, against 20 barriers for holes by photoemission on MoS₂ and WS₂ of one or more layers. A change of insulator was 1.31 eV off (root mean square), where 0.5 was allowed and predicting no change gives 1.28. The values were 1.0 eV off, and the worst, one each of TiO₂ and ZnO, 2.5 eV. Three changes of channel on silica were 0.95 eV off, against 0.57. Six conduction edges by internal photoemission were from 0.4 eV too low to 1.4 eV too high. These figures are from before hydrogen was tethered to the anions in the melt. The channel's gap, which the barrier for electrons subtracts, is unchecked, as are the density, the permittivity and the bonds.", "properties": {}}, "caveats": ["By our own rule, a cell is partly crystallised if its cations' strongest Bragg peak is over half a perfect crystal's. Glassy ones have 0.15 to 0.4 of it, and some lie between.", "The hybrid's gaps of these glasses can miss those of real films by about 2 eV either way. Silica's is 9.9 eV against a measured 8.9 (Afanas'ev and Stesmans, 2000)."], "quench_ps": 14.4, "partly_crystallised": false, "density_g_cm3": 4.198, "optical_permittivity_zz": 3.121, "gap_ev": {"r2scan": 2.961, "hse06": 4.1, "dielectric_dependent_pbe0": 5.548, "dielectric_dependent_pbe0_with_vibrations": 5.313}, "cations": {"Al": {"anions_around": 4.45, "median_bond_angstrom": 1.785}, "Ga": {"anions_around": 4.467, "median_bond_angstrom": 1.9}}, "largest_force_left_ev_angstrom": 0.06, "structure_from_learned_potential": {"lattice_angstrom": [[11.46, 0.0, 0.0], [0.0, 11.46, 0.0], [0.0, 0.0, 11.46]], "sites_fractional": [["Al", 0.6229, 0.9561, 0.185], ["O", 0.7803, 0.8838, 0.742], ["O", 0.8959, 0.4414, 0.0473], ["O", 0.4895, 0.2238, 0.9044], ["Ga", 0.6792, 0.1379, 0.4098], ["O", 0.5306, 0.853, 0.0986], ["O", 0.1511, 0.0317, 0.9753], ["Al", 0.444, 0.5841, 0.9992], ["O", 0.2653, 0.0965, 0.4981], ["Ga", 0.2554, 0.7901, 0.2247], ["Ga", 0.7458, 0.2679, 0.7718], ["O", 0.7545, 0.8607, 0.1743], ["O", 0.4686, 0.5244, 0.6462], ["Al", 0.1727, 0.183, 0.9476], ["O", 0.6417, 0.4558, 0.5], ["Ga", 0.9878, 0.772, 0.2023], ["O", 0.0341, 0.0685, 0.4302], ["O", 0.6294, 0.2682, 0.3274], ["O", 0.6549, 0.0036, 0.0235], ["O", 0.8938, 0.0332, 0.9364], ["O", 0.1991, 0.9174, 0.3216], ["Ga", 0.0849, 0.0266, 0.2757], ["O", 0.2102, 0.503, 0.3841], ["Ga", 0.1892, 0.715, 0.9416], ["O", 0.112, 0.2376, 0.6413], ["Al", 0.6195, 0.1961, 0.189], ["O", 0.6841, 0.6884, 0.6879], ["O", 0.5923, 0.8672, 0.323], ["Ga", 0.0128, 0.9586, 0.0126], ["O", 0.1618, 0.8948, 0.5884], ["Al", 0.4283, 0.4067, 0.1927], ["Ga", 0.4273, 0.1958, 0.0531], ["O", 0.9141, 0.7784, 0.5786], ["Al", 0.2686, 0.9329, 0.9535], ["Al", 0.0207, 0.8623, 0.6429], ["O", 0.1571, 0.2768, 0.3885], ["Ga", 0.1065, 0.531, 0.2657], ["Ga", 0.8348, 0.5557, 0.2071], ["O", 0.888, 0.2143, 0.7374], ["O", 0.133, 0.4112, 0.1571], ["Ga", 0.4837, 0.8783, 0.6928], ["Ga", 0.404, 0.132, 0.8004], ["Ga", 0.2549, 0.313, 0.7077], ["O", 0.3737, 0.7192, 0.2997], ["O", 0.4288, 0.3041, 0.4699], ["Al", 0.2868, 0.3664, 0.4206], ["O", 0.2497, 0.1728, 0.8158], ["Al", 0.1829, 0.2792, 0.2279], ["O", 0.7353, 0.4307, 0.2006], ["Ga", 0.64, 0.4234, 0.3417], ["O", 0.2718, 0.2559, 0.0453], ["O", 0.7152, 0.1179, 0.8299], ["O", 0.4991, 0.0971, 0.1558], ["O", 0.9493, 0.5438, 0.3217], ["Ga", 0.0272, 0.5975, 0.7167], ["O", 0.7511, 0.687, 0.4751], ["Ga", 0.6154, 0.6085, 0.5623], ["O", 0.4055, 0.251, 0.6761], ["Al", 0.7575, 0.0999, 0.9797], ["O", 0.7802, 0.9244, 0.464], ["O", 0.4328, 0.0297, 0.6818], ["O", 0.0272, 0.572, 0.5536], ["Al", 0.0197, 0.2839, 0.756], ["O", 0.7373, 0.741, 0.9494], ["Al", 0.6868, 0.7804, 0.8098], ["O", 0.7147, 0.3604, 0.9102], ["Ga", 0.8971, 0.7109, 0.9567], ["Al", 0.1294, 0.1768, 0.4993], ["O", 0.3884, 0.8886, 0.4652], ["O", 0.7971, 0.1648, 0.5073], ["O", 0.5053, 0.51, 0.8808], ["O", 0.5528, 0.8534, 0.8399], ["O", 0.2428, 0.8393, 0.8381], ["O", 0.5381, 0.0777, 0.4656], ["O", 0.1269, 0.6883, 0.2172], ["O", 0.2856, 0.4116, 0.8371], ["O", 0.0289, 0.8022, 0.9731], ["O", 0.9546, 0.0037, 0.6534], ["O", 0.7447, 0.213, 0.0839], ["O", 0.5272, 0.3151, 0.1181], ["O", 0.0142, 0.4362, 0.7624], ["Ga", 0.9203, 0.6586, 0.4608], ["Ga", 0.6631, 0.7448, 0.0991], ["O", 0.6015, 0.8696, 0.582], ["Ga", 0.8453, 0.0334, 0.7704], ["Ga", 0.4151, 0.1493, 0.5432], ["Ga", 0.5123, 0.3807, 0.5881], ["O", 0.2361, 0.6955, 0.5039], ["O", 0.0614, 0.2784, 0.9083], ["O", 0.6995, 0.659, 0.2522], ["Ga", 0.8884, 0.037, 0.5022], ["Ga", 0.2309, 0.7654, 0.6816], ["O", 0.3911, 0.757, 0.6513], ["O", 0.5177, 0.67, 0.4503], ["O", 0.6154, 0.3318, 0.7098], ["O", 0.9203, 0.7764, 0.3443], ["O", 0.2547, 0.8242, 0.0653], ["O", 0.2126, 0.5959, 0.7006], ["O", 0.0681, 0.7543, 0.7401], ["O", 0.3389, 0.6472, 0.9073], ["O", 0.3569, 0.4884, 0.0835], ["Al", 0.5301, 0.9352, 0.9706], ["Al", 0.1862, 0.5529, 0.5364], ["O", 0.6918, 0.0733, 0.2619], ["O", 0.2505, 0.4112, 0.5726], ["Ga", 0.3608, 0.5483, 0.7709], ["O", 0.1178, 0.1493, 0.1872], ["Al", 0.379, 0.7304, 0.4717], ["O", 0.5419, 0.633, 0.1024], ["Al", 0.2459, 0.9442, 0.4702], ["Al", 0.7572, 0.8124, 0.588], ["Ga", 0.228, 0.4307, 0.0032], ["Al", 0.7672, 0.3631, 0.0578], ["O", 0.3988, 0.0148, 0.9404], ["O", 0.3263, 0.3253, 0.2682], ["O", 0.9171, 0.6032, 0.8452], ["O", 0.8997, 0.6694, 0.1129], ["O", 0.0041, 0.9314, 0.1715], ["Al", 0.5388, 0.9237, 0.453], ["O", 0.5035, 0.4927, 0.2923], ["Ga", 0.7546, 0.8073, 0.3353], ["O", 0.1257, 0.5581, 0.9652], ["Ga", 0.9879, 0.4713, 0.9229], ["Ga", 0.5575, 0.3655, 0.8629], ["Ga", 0.5247, 0.6556, 0.2791]]}, "structure_after_r2scan": {"lattice_angstrom": [[11.555, 0.189, 0.076], [0.189, 11.785, -0.152], [0.076, -0.152, 11.134]], "sites_fractional": [["Al", 0.6267, 0.9612, 0.1837], ["O", 0.7743, 0.8719, 0.7444], ["O", 0.8912, 0.4475, 0.0463], ["O", 0.4856, 0.2106, 0.9067], ["Ga", 0.676, 0.1366, 0.4119], ["O", 0.5368, 0.8622, 0.0962], ["O", 0.1472, 0.0257, 0.9737], ["Al", 0.4434, 0.5765, 0.0038], ["O", 0.2632, 0.1002, 0.4957], ["Ga", 0.2547, 0.7888, 0.2326], ["Ga", 0.7467, 0.2764, 0.7519], ["O", 0.7563, 0.8618, 0.1647], ["O", 0.4565, 0.5223, 0.6457], ["Al", 0.1587, 0.1759, 0.9517], ["O", 0.6431, 0.4575, 0.5012], ["Ga", 0.994, 0.7704, 0.1937], ["O", 0.0298, 0.0761, 0.434], ["O", 0.6334, 0.2672, 0.3301], ["O", 0.6529, 0.0154, 0.0087], ["O", 0.889, 0.0175, 0.9412], ["O", 0.2009, 0.9214, 0.3238], ["Ga", 0.0852, 0.0286, 0.2767], ["O", 0.2149, 0.5012, 0.3815], ["Ga", 0.1938, 0.7164, 0.9482], ["O", 0.109, 0.2421, 0.6434], ["Al", 0.6214, 0.1949, 0.1873], ["O", 0.6808, 0.6846, 0.6851], ["O", 0.6003, 0.8768, 0.3221], ["Ga", 0.0139, 0.9564, 0.0168], ["O", 0.1647, 0.8956, 0.5877], ["Al", 0.4286, 0.4003, 0.1961], ["Ga", 0.4208, 0.1844, 0.0596], ["O", 0.917, 0.7792, 0.5768], ["Al", 0.2684, 0.9299, 0.958], ["Al", 0.0252, 0.8595, 0.6377], ["O", 0.1576, 0.2768, 0.3853], ["Ga", 0.1095, 0.5322, 0.2645], ["Ga", 0.838, 0.5554, 0.1987], ["O", 0.8805, 0.3029, 0.6921], ["O", 0.1349, 0.4097, 0.1517], ["Ga", 0.4811, 0.8793, 0.6911], ["Ga", 0.3942, 0.1314, 0.7987], ["Ga", 0.2451, 0.3118, 0.7129], ["O", 0.3764, 0.7192, 0.3015], ["O", 0.4279, 0.3078, 0.469], ["Al", 0.2819, 0.3638, 0.4211], ["O", 0.243, 0.1745, 0.8208], ["Al", 0.1869, 0.2728, 0.2162], ["O", 0.7387, 0.4328, 0.2015], ["Ga", 0.6448, 0.4186, 0.3396], ["O", 0.2637, 0.2394, 0.056], ["O", 0.7483, 0.1307, 0.8182], ["O", 0.5039, 0.0959, 0.164], ["O", 0.9522, 0.5441, 0.3176], ["Ga", 0.0404, 0.5992, 0.7204], ["O", 0.7571, 0.6881, 0.4708], ["Ga", 0.6286, 0.611, 0.5512], ["O", 0.3929, 0.2458, 0.6775], ["Al", 0.7609, 0.1053, 0.9764], ["O", 0.7861, 0.9233, 0.4644], ["O", 0.4279, 0.0257, 0.6815], ["O", 0.035, 0.5755, 0.5532], ["Al", 0.0111, 0.2985, 0.7573], ["O", 0.7338, 0.7353, 0.9475], ["Al", 0.6793, 0.7743, 0.8089], ["O", 0.709, 0.354, 0.9098], ["Ga", 0.8938, 0.7209, 0.9545], ["Al", 0.1261, 0.1821, 0.4976], ["O", 0.3907, 0.8896, 0.4647], ["O", 0.7842, 0.1549, 0.5224], ["O", 0.4988, 0.4908, 0.8863], ["O", 0.5493, 0.8533, 0.8396], ["O", 0.2469, 0.8324, 0.8421], ["O", 0.5342, 0.0796, 0.4633], ["O", 0.1319, 0.6871, 0.2217], ["O", 0.2816, 0.4079, 0.8479], ["O", 0.0269, 0.8016, 0.9808], ["O", 0.9521, 0.9978, 0.6582], ["O", 0.7493, 0.2158, 0.0853], ["O", 0.5238, 0.3056, 0.1169], ["O", 0.0489, 0.4427, 0.7826], ["Ga", 0.9265, 0.659, 0.4572], ["Ga", 0.658, 0.7481, 0.0988], ["O", 0.6034, 0.8706, 0.5798], ["Ga", 0.8418, 0.006, 0.777], ["Ga", 0.4104, 0.1572, 0.5372], ["Ga", 0.5116, 0.3861, 0.5868], ["O", 0.2432, 0.6918, 0.5068], ["O", 0.0363, 0.2514, 0.905], ["O", 0.7007, 0.6625, 0.2431], ["Ga", 0.8863, 0.037, 0.5051], ["Ga", 0.2346, 0.7631, 0.6812], ["O", 0.3943, 0.7606, 0.6477], ["O", 0.5228, 0.67, 0.4473], ["O", 0.6006, 0.3175, 0.7071], ["O", 0.9208, 0.7713, 0.3378], ["O", 0.2517, 0.8253, 0.0712], ["O", 0.2163, 0.5975, 0.7061], ["O", 0.0721, 0.7569, 0.7378], ["O", 0.3389, 0.6401, 0.9133], ["O", 0.3573, 0.4875, 0.0922], ["Al", 0.5295, 0.9428, 0.9691], ["Al", 0.1936, 0.5536, 0.5374], ["O", 0.6988, 0.075, 0.2584], ["O", 0.2445, 0.4106, 0.5764], ["Ga", 0.3567, 0.5364, 0.7766], ["O", 0.109, 0.1492, 0.1878], ["Al", 0.3841, 0.7333, 0.4756], ["O", 0.5359, 0.6412, 0.1009], ["Al", 0.2503, 0.951, 0.4739], ["Al", 0.7596, 0.813, 0.5833], ["Ga", 0.2274, 0.4419, 0.0085], ["Al", 0.7705, 0.361, 0.0551], ["O", 0.3924, 0.0135, 0.9489], ["O", 0.3261, 0.3214, 0.266], ["O", 0.9217, 0.6108, 0.8414], ["O", 0.9063, 0.6663, 0.1076], ["O", 0.0046, 0.9302, 0.1789], ["Al", 0.5375, 0.929, 0.4533], ["O", 0.5084, 0.4883, 0.289], ["Ga", 0.7592, 0.8106, 0.3277], ["O", 0.1263, 0.5708, 0.9799], ["Ga", 0.9898, 0.4927, 0.9317], ["Ga", 0.5522, 0.3475, 0.8709], ["Ga", 0.5244, 0.6463, 0.2754]]}, "run_times": ["r²SCAN and HSE06 on the channel in our DFT code, 2 runs (3 to 12 atoms): 17 to 235 s each on 16 vCPUs (AMD EPYC, Intel Xeon).", "melt, quench and vibrations of the glass with PET-MAD, 6 runs (125 atoms): 1,431 to 3,516 s each on 4 vCPUs (AMD EPYC, Intel Xeon).", "r²SCAN relaxation of the glass in our DFT code, 6 runs (125 atoms): 185 to 654 s each on 16 vCPUs (AMD EPYC, Intel Xeon).", "levels of the glass in our DFT code, once with HSE06 and twice with dielectric-dependent PBE0, 6 runs (125 atoms): 289 to 630 s each on 16 vCPUs (AMD EPYC, Intel Xeon).", "melt and quench of the film with PET-MAD, 16 runs (182 atoms): 1,512 to 4,133 s each on 4 vCPUs (AMD EPYC, Intel Xeon).", "relaxation of the sheet on the film with PET-MAD and D3, 16 runs (218 atoms): 268 to 1,009 s each on 4 vCPUs (AMD EPYC, Intel Xeon).", "r²SCAN+rVV10 relaxation of the stack in our DFT code, 16 runs (218 atoms): 98 to 189 s each on 16 vCPUs (AMD EPYC, Intel Xeon)."]}